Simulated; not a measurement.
{"formula": "Ni(SeO3)2", "space_group": "P2_1/c", "property": "dielectric response", "method": {"name": "r²SCAN+U (U = 2.4 eV on Ni) perturbation theory, at 0 K", "program": "dft", "known_error": "In our tests against measurements, in r²SCAN without a U, electronic permittivities over 5, in transition metals' compounds, were typically 16% too high (12 crystals), and static ones under 20 in those compounds were 13% off (10, mostly measured at room temperature)."}, "notes": ["In our tests on crystals that have gaps under 1.5 eV and no Pb or Bi, the electronic permittivity was up to 40% off.", "The indices and the reflectance, at normal incidence, hold well below the gap and above the vibrations, and the polarisability is by Clausius and Mossotti's relation. A single permittivity is a mean over directions, and the single index and the reflectance follow from the mean electronic permittivity. The principal indices are listed lowest first, and the birefringence is their spread.", "Tensors have x along a and y in the plane of a and b, and a Born tensor is that of the atom at its site's listed position, with a row for each direction of the field. An element's sites are numbered in the structure's order.", "The listed frequencies are harmonic, at Γ and transverse, with each degenerate set given once. Stability away from Γ wasn't calculated.", "The remaining notes are on the crystal's structure and ground state.", "In a compound of low-spin Fe, Co or Ni without moments, the gap in r²SCAN+U can be too wide as well as too narrow."], "caution": "Some of these results are doubtful; see the notes after them.", "structure": {"cell": {"a": 4.991, "b": 6.59, "c": 8.64, "beta": 124.47}, "sites": [["Ni", "2a", 0, 0, 0], ["Se", "4e", 0.3153, 0.1722, 0.8003], ["O", "4e", 0.1952, 0.0774, 0.2492], ["O", "4e", 0.2761, 0.7251, 0.5799], ["O", "4e", 0.3035, 0.1618, 0.9977]], "relaxed_in": "r²SCAN+U (U = 2.4 eV on Ni)", "starting_structure": "a guess, made by putting other elements into another crystal's structure, and relaxing or resizing it with learned potentials"}, "values": {"static_permittivity": 10.2, "electronic_permittivity": 6.22, "ionic_permittivity": 3.94, "refractive_index": 2.49, "principal_refractive_indices": [2.352, 2.425, 2.695], "birefringence": 0.344, "reflectance_below_the_gap": 0.183, "electronic_polarisability_Å3_per_formula_unit": 17.8, "static_permittivity_tensor": [[12.1, 0, 0.14], [0, 8.54, 0], [0.14, 0, 9.82]], "electronic_permittivity_tensor": [[7.22, 0, 0.25], [0, 5.53, 0], [0.25, 0, 5.92]], "born_charges_e": [{"site": "Ni", "mean": 2.73, "tensor": [[3.24, -0.51, 0.78], [-0.05, 2.27, 1.31], [-0.43, -0.33, 2.67]]}, {"site": "Se", "mean": 3.61, "tensor": [[4.44, 0.71, -0.76], [-0.75, 3.05, -1.73], [0.73, -1.94, 3.34]]}, {"site": "O1", "mean": -1.67, "tensor": [[-0.85, -0.17, -0.09], [-0.51, -2.38, -1.19], [-0.35, -2.04, -1.79]]}, {"site": "O2", "mean": -1.6, "tensor": [[-2.69, -0.22, -1.22], [-0.87, -0.86, -0.63], [-0.94, -0.3, -1.25]]}, {"site": "O3", "mean": -1.7, "tensor": [[-2.52, -0.53, 1.68], [-0.66, -0.95, 0.85], [0.78, 0.37, -1.63]]}], "infrared_active_frequencies_cm-1": [105, 147, 152, 169, 230, 244, 255, 261, 266, 296, 337, 353, 372, 403, 404, 546, 551, 566, 577, 619, 620, 646, 649, 657, 659, 797, 803], "permittivity_that_each_adds": [0.0, 0.0, 0.15, 0.25, 0.01, 0.49, 0.3, 0.06, 0.01, 0.04, 0.11, 0.01, 0.18, 0.0, 0.11, 0.04, 0.1, 0.19, 0.05, 0.01, 0.73, 0.27, 0.19, 0.49, 0.16, 0.0, 0.0], "other_optical_frequencies_cm-1": [86, 141, 145, 162, 177, 183, 220, 225, 273, 305, 337, 366, 476, 480, 480, 499, 566, 568, 686, 690, 706, 730, 789, 810], "highest_polar_longitudinal_frequency_cm-1": 803}, "ground_state": {"method": "r²SCAN+U", "program": "dft", "energy_above_hull_meV_per_atom": 117, "magnetic_order": "none"}, "notes_on_the_results": {"notes": ["The k-mesh may be coarse for the vibrations. It wasn't refined further, since a small error in their forces would change the static permittivity by under 4%.", "Of the 3.94 that the ions add to the mean permittivity, 0.73 comes from the vibration at 620 cm⁻¹ (kinetic energy 84% O), 0.49 from that at 244 cm⁻¹ (64% O and 28% Se) and 0.49 from that at 657 cm⁻¹ (87% O and 11% Se). The lowest vibration that adds 0.1 or more is at 152 cm⁻¹ (65% Se and 25% O), and adds 0.15. The polar vibrations' mean frequency, weighted by what each adds and taken over inverse squares, is 321 cm⁻¹.", "The lowest optical vibration's kinetic energy is 64% Se and 36% O, and the highest one's 91% O.", "The structure's symmetry forbids piezoelectricity."]}, "run_times": {"this_property": ["r²SCAN+U DFPT Γ-point phonons, permittivity and Born charges with their ground state (18 atoms, 60 k-points, further k-points of its own for the field's response): 68 s on 16 vCPUs (AMD EPYC)."]}}